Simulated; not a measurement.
{"formula": "AgSn2TeS3", "space_group": "R-3m", "property": "electric field gradients and quadrupole couplings", "method": {"name": "r²SCAN+rVV10", "program": "dft", "known_error": "In our tests on 74 crystals, 83 quadrupole couplings of various elements lay typically 10% from the measured ones, and within 25% four times in five, though small ones can be far off."}, "notes": ["The gradients are for atoms at rest. Vzz is the tensor's principal value of largest size. A coupling is the size of eQVzz/h, for the isotope's tabulated quadrupole moment Q (Stone, IAEA, INDC(NDS)-0833, 2021). A site's number counts its element's sites in the structure's order.", "Spin–orbit coupling is left out, which can move the gradients at and beside Sn and Te. In our tests it moved some heavy elements' by next to nothing, and Bi's in Bi₂Se₃ by over half.", "The remaining notes are on the crystal's structure and ground state.", "r²SCAN+rVV10 puts Cu's and Ag's filled d levels too high, so such a compound's gap is typically 0.6 to 1.1 eV too narrow, and can close."], "structure": {"cell": {"a": 7.841, "c": 20.267}, "sites": [["Ag", "6c", 0, 0, 0.4261], ["Sn", "3a", 0, 0, 0], ["Sn", "9d", 0.5, 0, 0.5], ["Te", "6c", 0, 0, 0.2597], ["S", "18h", 0.153, 0.847, 0.0982]], "relaxed_in": "r²SCAN+rVV10", "starting_structure": "a calculated one from the Alexandria database"}, "values": {"sites": {"Ag": {"Vzz_1e21_V_per_m2": 13.1, "asymmetry": 0.0}, "Sn1": {"Vzz_1e21_V_per_m2": -4.72, "asymmetry": 0.0}, "Sn2": {"Vzz_1e21_V_per_m2": -0.53, "asymmetry": 0.43}, "Te": {"Vzz_1e21_V_per_m2": -6.71, "asymmetry": 0.0}, "S": {"Vzz_1e21_V_per_m2": -6.18, "asymmetry": 0.78, "Vzz_axis": "at 44° to its shortest bond (to Ag)", "isotope": "33S", "quadrupole_coupling_size_MHz": 10.4, "highest_NQR_line_MHz": 5.69}}}, "ground_state": {"method": "r²SCAN+rVV10", "program": "dft", "energy_above_hull_meV_per_atom": 60, "magnetic_order": "none"}, "notes_on_the_results": {"notes": ["By Löwdin's projections, S's p orbital along the axis of Vzz holds 1.67 electrons, and the two across it 1.51 each on average. These counts move charge from anions to cations, so they compare only between sites with like neighbours, and to about 0.03 electron. In our tests an imbalance of under 0.2 electron followed the gradient poorly."]}, "run_times": {"this_property": ["r²SCAN+rVV10 single point with electric field gradients (14 atoms, 5×5×5 k-mesh): 26 s on 4 vCPUs (AMD EPYC).", "r²SCAN+rVV10 single point (14 atoms, 5×5×5 k-mesh): 34 s on 4 vCPUs (AMD EPYC).", "Together these used 4.0 vCPU-minutes."]}}